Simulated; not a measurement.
{"formula": "NaAlVCl6", "space_group": "P-31c", "property": "electric field gradients and quadrupole couplings", "method": {"name": "r²SCAN+U (U = 1 eV on V)", "program": "dft", "known_error": "In our tests on 74 crystals, none a known magnet or with a U, 83 quadrupole couplings lay typically 10% from the measured ones, but small ones can be far off, and in four salts with nearly degenerate d orbitals Fe's Mössbauer splittings were mostly 1.6 to 3 times too large."}, "notes": ["The gradients are for atoms at rest. Vzz is the tensor's principal value of largest size. A coupling is the size of eQVzz/h, for the isotope's tabulated quadrupole moment Q (Stone, IAEA, INDC(NDS)-0833, 2021).", "The gradients are those of the magnetic state, whose order, uneven filling of the orbitals or slight distortion can give a site a gradient or an asymmetry that the structure's symmetry forbids. Where it makes a site's atoms differ, the largest is given. An NQR line leaves out the hyperfine field of that order, which would split it.", "The remaining notes are on the crystal's structure and ground state.", "In our tests on five chlorides and bromides, the gap in r²SCAN with a U was up to 1.5 eV too narrow.", "r²SCAN+U can choose the wrong magnetic order, or give one to a crystal that really has none."], "caution": "Some of these results are doubtful; see the notes after them.", "structure": {"cell": {"a": 6.246, "c": 12.148}, "sites": [["Na", "2b", 0, 0, 0], ["Al", "2c", "1/3", "2/3", 0.25], ["V", "2d", "2/3", "1/3", 0.25], ["Cl", "12i", 0.0188, 0.3702, 0.1393]], "relaxed_in": "r²SCAN+U (U = 1 eV on V)", "starting_structure": "a calculated one from the Alexandria database"}, "values": {"sites": {"Na": {"Vzz_1e21_V_per_m2": -0.25, "asymmetry": 0.0, "isotope": "23Na", "quadrupole_coupling_size_MHz": 0.617, "highest_NQR_line_MHz": 0.309}, "Al": {"Vzz_1e21_V_per_m2": 0.046, "asymmetry": 0.08, "isotope": "27Al", "quadrupole_coupling_size_MHz": 0.161, "highest_NQR_line_MHz": 0.048}, "V": {"Vzz_1e21_V_per_m2": 0.45, "asymmetry": 0.01, "isotope": "51V", "quadrupole_coupling_size_MHz": 0.566, "highest_NQR_line_MHz": 0.121}, "Cl": {"Vzz_1e21_V_per_m2": -10.0, "asymmetry": 0.8, "Vzz_axis": "at 89° to its shortest bond (to Al)", "isotope": "35Cl", "quadrupole_coupling_size_MHz": 19.8, "highest_NQR_line_MHz": 10.9}}}, "ground_state": {"method": "r²SCAN+U", "program": "dft", "energy_above_hull_meV_per_atom": 26, "magnetic_order": "antiferromagnetic"}, "notes_on_the_results": {"notes": ["By Löwdin's projections, Cl's p orbital along the axis of Vzz holds 1.95 electrons, and the two across it 1.79 each on average. These counts move charge from anions to cations, so they compare only between sites with like neighbours, and to about 0.03 electron. In our tests an imbalance of under 0.2 electron followed the gradient poorly.", "Where the asymmetry is near 1, Vzz's sign and axis say little."]}, "run_times": {"this_property": ["r²SCAN+U single point with electric field gradients (36 atoms, 54 k-points, spin-polarised): 28 s on 16 vCPUs (Intel Xeon).", "r²SCAN+U single point (36 atoms, 54 k-points, spin-polarised): 59 s on 16 vCPUs (Intel Xeon).", "Together these used 23 vCPU-minutes."]}}